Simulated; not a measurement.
{"property": "core-level binding energies and their shifts (XPS)", "surface": "aminated monoclinic HfO₂(001), with 3.8 bridging NH₂ and 3.8 bridging OH per nm²", "species": "AcOH (acetic acid), after a reaction on the surface. It is split into C2H3O2 (bonded to the surface's Hf) and H (bonded to the surface's N). Within the adsorbate 1 O–H bond opened. Within the slab 1 Hf–N bond opened.", "structure_from": "r²SCAN+rVV10 in our DFT code relaxed it, after a search with a learned potential. That search was for the whole adsorbate and met this product on the way, so other products may lie lower, and the barrier to it wasn't calculated. In that functional it lies at -1.85 eV from the clean slab and the free adsorbate.", "series": ["Core levels of the products of the adsorption of AcOH on monoclinic HfO₂(001), changing how the surface is ended"], "slab": "The slab was cut from the bulk crystal, with 4 trilayers, of which the lowest is held. NH₃ was split on it, at places that were sought with the learned potential PET-MAD and ranked in r²SCAN+rVV10. Its back has the same ending, which is held too. Here its cell has 28 H, 8 N, 66 O, 32 Hf and 2 C in all, on 1.06 nm², which makes 0.95 of the added species per nm². The clean face is metastable, as a rearranged form of a slab of 128 atoms lies about 0.5 eV lower in r²SCAN+rVV10.", "definition": "A binding energy is the energy that takes one electron out of that atom's core shell, with the other electrons relaxed and the nuclei held, as in the main line of an X-ray photoelectron spectrum (XPS). It counts from the clean face's vacuum level, with the substrate's own lines held where they are on the clean face, as spectra are aligned in practice. A measured spectrum counts from the sample's Fermi level, and so lies several eV lower, so it's the distances between the lines here, the substrate's included, that compare with one. A shift is this line less the other, so that a positive one is a higher binding energy. Its initial-state part is the change in the depth of the shell's Kohn–Sham level without a hole, and its final-state part is the rest, which is negative where the hole is better screened. Satellites, multiplets and vibrations are left out.", "method": "Plane-wave PAW DFT in VASP 6.6.1, in r²SCAN, HSE06 and PBEsol, all on that one structure, with a cutoff of 450 eV, real-space projectors, Gaussian smearing of 0.05 eV, the Γ point, and the Coulomb kernel cut off across the vacuum. The PAW files are H, N_GW, O, Hf_sv_GW and C. Each energy is the difference of two self-consistent total energies, with and without the hole (ΔSCF). The hole is spherical and has no spin, and the rest of the core is frozen. The runs have no spin. The electron leaves the slab. Our own classical correction turns the thin slab, with a hole in every cell, into a thick solid with one hole. It treats the hole as a charge in a layered dielectric (after Komsa and Pasquarello, Phys. Rev. Lett. 110, 095505, 2013), whose permittivity is the slab's own answer to a field in r²SCAN. With a hole the bands' fillings are held, with few or no empty bands, so VASP's warnings of too few bands and of their order are expected. The energy is minimised until a step gains under 3 meV, or for at most 16 steps (twice, if those still gain over 30), in PBEsol from the ground state's orbitals, and then in each other functional from the last one's. That aims at the state which grows out of the ground state, though where the hole pulls an empty level down, electrons can drift into it. Charges are Bader's, from critic2, and count the hole's own. They're only a rough guide to a shift, since a hole makes its atom's basin swell, and the border between two atoms of one element moves easily. So a species' gain of Bader electrons overstates what the hole draws from the slab, most of all where its atom is bonded to the surface. A bond here is a distance within about 0.4 Å of the sum of two covalent radii.", "scale": "The calculation gives only differences, so each functional is made to match one measured line of each element, which no shift depends on: O 1s at 539.9 eV in H2O gas (as given by Ozaki et al., 2016); C 1s at 290.84 eV in CH4 gas (as given by Wang and Chong, 2025); Hf 4f7/2 at 14.2 eV from the Fermi level in hafnium (as given by the X-Ray Data Booklet), with HSE06 made to match r²SCAN on HfCl4 gas instead; N 1s at 405.52 eV in NH3 gas (as given by Jana and Herbert, 2023). ", "known_errors": "Our lab check was on OH, water and small molecules on oxides, half of them on TiO₂. r²SCAN missed 14 measured shifts between two lines of one element in one sample by 0.30 eV on average, or 11% of their mean size (HSE06 by 0.31 eV and PBEsol by 0.29 eV), and by 1.1 at most, and had the right sign in 14 of the 14 of 0.2 eV or more. It missed 4 distances between lines of unlike elements by 0.34 eV on average, or 0.16% (HSE06 by 0.26 eV and PBEsol by 0.53 eV), and by 0.5 at most. That met our own marks. It had no case like this one, with such a species on this sort of substrate, so these values' errors may be larger. A transition metal's own line in a compound is less sure: r²SCAN missed 6 measured shifts of Ti, Cr, Fe and Co between gases by 0.45 eV on average, or 18% (HSE06 by 0.30 eV). The scale of Hf is set in a metallic crystal, and carries over to other materials less well. On such scales r²SCAN's binding energies of gases were off from measurements by -0.1 to +0.1 eV for Sn, -1.2 to -0.3 eV for Ti, -1.1 to -0.3 eV for Cr, +0.3 to +0.4 eV for Fe and +0.2 to +0.9 eV for Co (at most 0.3%), and no other element was tested. A distance between such a line and another element's has that error too, and shifts between like compounds should be surer. On the molecules by which we chose the PAW files, r²SCAN's shifts differed on average from those of all-electron PySCF, whose whole core relaxes, by 0.03 eV for O (2%; 8 molecules; 0.05 eV in the final-state part alone), 0.05 eV for C (1%; 10 molecules; 0.03 eV in the final-state part alone), 0.04 eV for Hf (2%; 3 molecules; 0.25 eV in the final-state part alone) and 0.04 eV for N (1%; 8 molecules; 0.02 eV in the final-state part alone). In tests on a few insulators and semiconductors, a line moved by 0.03 eV on average and 0.16 at most with the holes twice as far apart, at the same coverage (21 holes, in PBEsol); by 0.03 eV on average and 0.10 at most with a thicker slab (9 holes, in PBEsol); by 0.01 eV on average and 0.08 at most with a finer k-mesh (15 holes, in PBEsol); by 0.03 eV on average and 0.13 at most with a cutoff of 600 eV and exact projectors (9 holes, in r²SCAN). Between our thin slabs of one compound, the distance of the substrate's own lines from each other varies by up to about 0.4 eV (0.7 in SrTiO₃). No shift of a surface species from a free molecule was checked against measurements, and such a one also has the error of the face's vacuum level. The lines are for this coverage, and include the field of the species in the other cells. In three PBEsol tests outside metals, a quarter of the coverage moved a line by 0.14 to 0.37 eV, or 14 to 27% of the species' change to the vacuum level. A line also depends on its structure: bonds 0.02 Å shorter moved one molecule's Hf 4f by 0.22 eV.", "substrate": {"about": "Its own lines are of a hole on one atom near the clean slab's middle, which is only 5 Å under its outermost atoms, moved by their initial-state shifts to the mean of that element's atoms there.", "binding_energy_eV": {"Hf 4f7/2": {"r²SCAN": 20.8, "HSE06": 20.77, "PBEsol": 20.41}, "O 1s": {"r²SCAN": 534.71, "HSE06": 534.7, "PBEsol": 534.81}}, "standard_deviation_of_those_atoms'_levels_in_r²SCAN_eV": {"Hf": 0.02, "O": 0.16}, "electronic_permittivity_in_the_slab's_middle_in_r²SCAN": 4.3, "change_of_the_vacuum_level_from_the_clean_face's_in_r²SCAN_eV": 0.06}, "lines": [{"line": "O 1s", "atom": "O1", "which_is": "O in C2H3O2, bonded to C, and to 2 Hf of the surface", "atoms_like_it_with_itself": 1, "bond_lengths_ang": {"C": [1.33], "surface Hf": [2.24, 2.27]}, "height_over_the_clean_face's_outermost_heavy_atom_ang": 0.0, "binding_energy_eV": {"r²SCAN": 536.43, "HSE06": 536.42, "PBEsol": 536.48}, "shifts": [{"from": "the substrate's own line", "eV": {"r²SCAN": 1.72, "HSE06": 1.72, "PBEsol": 1.66}, "initial-state_part_in_r²SCAN_eV": 0.86, "final-state_part_in_r²SCAN_eV": 0.86}, {"from": "free AcOH's O bonded to C", "eV": {"HSE06": -1.78, "PBEsol": -1.78}, "initial-state_part_in_r²SCAN_eV": 0.3, "final-state_part_in_r²SCAN_eV": -2.05}], "in_r²SCAN": {"bader_charge_without_and_with_the_hole_e": [-1.29, -0.76], "species'_gain_of_bader_electrons_with_the_hole": 0.23, "correction_for_the_hole's_images_already_included_eV": 3.25}}, {"line": "C 1s", "atom": "C2", "which_is": "C in C2H3O2, bonded to 2 O and C", "atoms_like_it_with_itself": 1, "bond_lengths_ang": {"O": [1.22, 1.33], "C": [1.5]}, "height_over_the_clean_face's_outermost_heavy_atom_ang": 1.3, "doubt": "Its energy was slow to settle, probably as electrons drifted into a level that the hole pulls down. So every functional's value may include some or all of that transfer, and a measured line may be split, or lie higher. ", "binding_energy_eV": {"r²SCAN": 293.16, "HSE06": 293.42, "PBEsol": 292.99}, "shifts": [{"from": "free AcOH's C bonded to 2 O and C", "eV": {"r²SCAN": -2.1, "HSE06": -2.05, "PBEsol": -2.17}, "initial-state_part_in_r²SCAN_eV": -0.33, "final-state_part_in_r²SCAN_eV": -1.77}], "in_r²SCAN": {"bader_charge_without_and_with_the_hole_e": [1.64, 0.5], "species'_gain_of_bader_electrons_with_the_hole": 0.22, "correction_for_the_hole's_images_already_included_eV": 3.38}}, {"line": "O 1s", "atom": "O3", "which_is": "O in C2H3O2, bonded to C", "atoms_like_it_with_itself": 1, "bond_lengths_ang": {"C": [1.22]}, "hydrogen_bonds": ["accepted from N, 1.83 Å from the H"], "height_over_the_clean_face's_outermost_heavy_atom_ang": 2.0, "binding_energy_eV": {"r²SCAN": 536.19, "HSE06": 536.19, "PBEsol": 536.21}, "shifts": [{"from": "the substrate's own line", "eV": {"r²SCAN": 1.48, "HSE06": 1.49, "PBEsol": 1.4}, "initial-state_part_in_r²SCAN_eV": 0.17, "final-state_part_in_r²SCAN_eV": 1.31}, {"from": "free AcOH's O bonded to C", "eV": {"r²SCAN": -2.0, "HSE06": -2.01, "PBEsol": -2.05}, "initial-state_part_in_r²SCAN_eV": -0.38, "final-state_part_in_r²SCAN_eV": -1.62}], "in_r²SCAN": {"bader_charge_without_and_with_the_hole_e": [-1.22, -0.69], "species'_gain_of_bader_electrons_with_the_hole": 0.17, "correction_for_the_hole's_images_already_included_eV": 3.44}}, {"line": "C 1s", "atom": "C4", "which_is": "C in C2H3O2, bonded to 3 H and C", "atoms_like_it_with_itself": 1, "bond_lengths_ang": {"H": [1.09, 1.09, 1.09], "C": [1.5]}, "height_over_the_clean_face's_outermost_heavy_atom_ang": 1.9, "binding_energy_eV": {"r²SCAN": 289.69, "HSE06": 289.74, "PBEsol": 289.61}, "shifts": [{"from": "free AcOH's C bonded to 3 H and C", "eV": {"r²SCAN": -1.89, "HSE06": -1.87, "PBEsol": -1.95}, "initial-state_part_in_r²SCAN_eV": -0.52, "final-state_part_in_r²SCAN_eV": -1.37}], "in_r²SCAN": {"bader_charge_without_and_with_the_hole_e": [0.01, -1.12], "species'_gain_of_bader_electrons_with_the_hole": 0.13, "correction_for_the_hole's_images_already_included_eV": 3.53}}, {"line": "Hf 4f7/2", "atom": "Hf5", "which_is": "surface Hf bonded to 6 O, and to O of the species", "atoms_like_it_with_itself": 1, "bond_lengths_ang": {"O": [2.03, 2.03, 2.16, 2.17, 2.19, 2.25], "species O": [2.27]}, "height_over_the_clean_face's_outermost_heavy_atom_ang": -1.6, "binding_energy_eV": {"r²SCAN": 20.95, "HSE06": 20.94, "PBEsol": 20.56}, "shifts": [{"from": "the substrate's own line", "eV": {"r²SCAN": 0.15, "HSE06": 0.17, "PBEsol": 0.14}, "initial-state_part_in_r²SCAN_eV": 0.03, "final-state_part_in_r²SCAN_eV": 0.12}], "in_r²SCAN": {"bader_charge_without_and_with_the_hole_e": [2.65, 2.79], "correction_for_the_hole's_images_already_included_eV": 3.0}}, {"line": "N 1s", "atom": "N6", "which_is": "surface N bonded to 3 H and Hf", "atoms_like_it_with_itself": 1, "bond_lengths_ang": {"H": [1.01, 1.02, 1.03], "Hf": [2.37]}, "hydrogen_bonds": ["donated to O, 2.20 Å from the H", "donated to O, 1.83 Å from the H"], "height_over_the_clean_face's_outermost_heavy_atom_ang": 0.9, "binding_energy_eV": {"r²SCAN": 404.29, "HSE06": 404.34, "PBEsol": 404.2}, "in_r²SCAN": {"bader_charge_without_and_with_the_hole_e": [-1.31, -1.35], "correction_for_the_hole's_images_already_included_eV": 3.31}}, {"line": "Hf 4f7/2", "atom": "Hf7", "which_is": "surface Hf bonded to 5 O and N, and to O of the species", "atoms_like_it_with_itself": 1, "bond_lengths_ang": {"O": [2.0, 2.04, 2.12, 2.15, 2.25], "N": [2.37], "species O": [2.24]}, "height_over_the_clean_face's_outermost_heavy_atom_ang": -1.2, "binding_energy_eV": {"r²SCAN": 20.82, "HSE06": 20.79, "PBEsol": 20.43}, "shifts": [{"from": "the substrate's own line", "eV": {"r²SCAN": 0.02, "HSE06": 0.02, "PBEsol": 0.01}, "initial-state_part_in_r²SCAN_eV": -0.14, "final-state_part_in_r²SCAN_eV": 0.16}], "in_r²SCAN": {"bader_charge_without_and_with_the_hole_e": [2.63, 2.77], "correction_for_the_hole's_images_already_included_eV": 3.04}}], "agreement_of_the_functionals": {"shifts_whose_sign_they_agree_on": 7, "shifts_whose_sign_they_disagree_on": 0, "other_shifts_within_0.1_eV_of_zero_in_one_or_more": 1, "their_mean_span": "0.06 eV, or 4% of the shifts' mean size"}, "clean_face's_top_atoms'_binding_energies_in_r²SCAN_eV": ["N bonded to 2 H and 2 Hf, 0.0 Å deep: 402.16", "Hf bonded to 5 O and N, 1.3 Å deep: 20.60", "O bonded to H and 2 Hf, 0.9 Å deep: 535.74", "Hf bonded to 6 O and N, 1.6 Å deep: 20.81", "O bonded to 2 Hf, 0.4 Å deep: 534.07", "O bonded to 3 Hf, 1.8 Å deep: 534.58", "O bonded to 4 Hf, 2.9 Å deep: 535.05"], "structure": {"about": "In Å, with z along the outward normal. The atoms with lines are numbered, and the rest of the species and the slab's nearest atoms follow.", "cell_ang": [[10.179, 0.0, 0.0], [0.0, 10.368, 0.0], [0.0, 0.0, 25.0]], "atoms": ["O1 0.00 0.00 0.00", "C2 0.00 -0.28 1.30", "O3 1.02 -0.22 1.97", "C4 -1.33 -0.63 1.90", "Hf5 -1.26 -1.01 -1.59", "N6 1.73 2.26 0.93", "Hf7 0.85 1.69 -1.19", "H -2.04 0.17 1.70", "H -1.22 -0.78 2.97", "H -1.71 -1.54 1.44", "H 1.13 2.87 1.47", "H 2.68 2.63 0.90", "H 1.77 1.36 1.44", "O -0.73 2.62 -0.40", "O -3.04 -1.97 -1.82", "O -0.62 -2.53 -0.42", "O 2.03 3.24 -1.81", "O 0.27 0.19 -2.56", "O 2.72 0.64 -0.99", "O -2.42 0.67 -0.89", "O -2.01 -0.32 -3.53", "O -0.22 -2.49 -2.93", "O -0.21 2.71 -2.90", "H -1.79 1.39 -0.59", "H 3.33 1.34 -0.65", "H 0.78 -5.80 0.27", "H -4.37 -0.66 0.33", "H -1.77 6.59 -0.56", "O 4.45 2.63 -0.40", "Hf -1.27 4.17 -1.56", "Hf 0.82 -3.55 -1.32", "Hf -3.73 -1.37 -3.84", "O 2.06 -1.99 -1.83", "Hf 1.35 3.81 -3.82"]}, "run_times": ["the ground state of a slab in VASP, in PBEsol and then r²SCAN and then HSE06, with its answer to a field (136 atoms): 2,693 s on 16 vCPUs (AMD EPYC).", "a core hole of a slab in VASP, in PBEsol and then r²SCAN and then HSE06, 7 runs (136 atoms): 1,212 to 2,039 s each on 16 vCPUs (AMD EPYC, Intel Xeon)."]}